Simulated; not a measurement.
{"formula": "Sr3GeO5", "space_group": "P4/ncc", "property": "point defect", "of": {"defect": "Sb on Ge's site"}, "method": {"name": "r²SCAN supercell at one k-point, searched from several starting structures in PBEsol, relaxed in VASP, given its energies by single points in our DFT code, corrected for its size, and set against HSE06's band edges", "program": "VASP 6.6.1 for the supercells' structures, with our DFT code for their energies, our DFT code for the band edges and the permittivity, and pydefect 0.10.1 for the correction", "known_error": "Twenty donors' levels were 0.15 eV from measured ones on average, but the seven deeper than 0.1 eV were 0.4 off and the worst 1.4; formation energies were 0.5 eV off for Schottky and Frenkel pairs, nearly all in halides, and a like calculation of neutral oxygen vacancies was 0.8 eV off. All those tests but the oxygen vacancies' had VASP's energies for the supercells, and not our DFT code's. The cells weren't relaxed again in our DFT code, which would usually change the energies only slightly. A capture's relaxation and emission peak are more sensitive to that."}, "notes": ["Charges from +1 to −1 were calculated, in a supercell of 72 atoms whose images lie 10.0 Å apart. There, at one mean-value k-point, away from Γ, VASP relaxed eight defect structures with PBEsol, and then, with r²SCAN, the best at each charge that the defect held. A relaxation stops, often at its first step in the second functional, once it is predicted to gain under 4 meV more in the first or 8 meV in the second, and that gain is counted. One that runs out of steps may have up to 50 meV left. The size correction (after Kumagai and Oba) uses a static permittivity of 11.0 to 14.0 by axis.", "The remaining notes are on the crystal's structure and ground state.", "The gap in r²SCAN is typically 20 to 30% too narrow, by our tests."], "caution": "Some of these results are doubtful; see the notes after them.", "structure": {"origin_choice": 2, "cell": {"a": 7.074, "c": 11.116}, "sites": [["Sr", "4c", 0.25, 0.25, 0.0114], ["Sr", "8f", 0.0558, 0.9442, 0.25], ["Ge", "4b", 0.75, 0.25, 0], ["O", "4c", 0.25, 0.25, 0.2921], ["O", "16g", 0.0755, 0.663, 0.4023]], "relaxed_in": "r²SCAN", "starting_structure": "a calculated one from the Alexandria database"}, "values": {"host_band_gap_eV": 4.62, "stable_charges": [1, -1], "further_charges_may_be_stable": true, "transition_levels": [{"charges": "+1/-1", "above_valence_band_eV": 2.56, "below_conduction_band_eV": 2.06}], "formation_energy_with_fermi_level_at_valence_band_top_eV": {"+1": -0.66, "0": 1.98, "-1": 4.46}, "formation_energy_with_fermi_level_in_mid_gap_eV": 1.65, "growth_for_these_energies": {"favours_the_defect": "most", "chemical_potentials_from_elements_at_0_K_eV": {"Sb": -0.08, "Ge": -1.49}, "in_equilibrium_with": ["the phases into which the crystal would decompose, in its place", "solid Sr₂GeO₄ from the Materials Project", "solid Sr₂Sb₂O₅ (structure by analogy)", "solid Sr₆Sb₂O₁₁ (structure by analogy)"]}, "capture_of_a_carrier": {"charge_before": -1, "captures": "hole", "zero_phonon_line_eV": 2.48, "relaxation_energy_eV": 1.09, "mean_phonon_energy_meV": 47, "huang_rhys_factor": 23.1, "classical_barrier_to_nonradiative_capture_eV": 0.44, "emission_peak_if_radiative_eV": 1.39, "emission_width_at_300_K_eV": 0.63}}, "ground_state": {"method": "r²SCAN", "program": "our DFT code", "energy_above_hull_meV_per_atom": 6, "magnetic_order": "none"}, "notes_on_the_results": {"notes": ["Aligned by the mean electrostatic potential, HSE06's valence-band top lies 0.75 eV below r²SCAN's, and its conduction-band bottom 0.21 eV above r²SCAN's, whose gap is 3.67 eV with the supercell's settings. Unless it is said below, a deep level stays put while those edges move, so its depth changes by that edge's shift.", "The formation energies and levels are from single points in our DFT code with r²SCAN, at the same k-point, on the structures that VASP relaxed: the perfect cell's and the defect's at charges of +1, 0 and −1. The elements' energies are our DFT code's too, as the chemical potentials are. The structures, the spins, the orbitals that decide which states count and the relaxation that follows a capture are VASP's. So are r²SCAN's own gap and band edges above, and the energy by which the perfect crystal traps a carrier, which therefore compares only roughly with the energies here.", "The level (+1/−1) takes more than one electron at once, but there the charge 0 lies 0.07 eV higher, so near that a negative U isn't shown.", "At a charge of +1, it has 4 O at 1.87 Å, where Ge had 4 O at 1.76 Å. At a charge of −1, it has 4 O at 1.99 to 2.07 Å, where Ge had 4 O at 1.76 Å, and lies 0.5 Å off the site, and one O atom has moved 0.8 Å off its site.", "These energies put the crystal 6 meV per atom above its competing phases of other formulas, which is within the functional's error, so it is taken as level with them, which narrows the chemical potentials' range or fixes them.", "At a charge of −1 the defect can capture a hole from the valence-band top, which frees 2.48 eV. The atoms then move, by 4.8 amu^½ Å in mass-weighted distance, and give 1.09 eV to phonons, so the emission peaks at 1.39 eV. Of that relaxation, 0.39 eV is the correction for the cell's size, mostly for the ions' polarisation beyond it. The motion and its forces are only those within the cell. By the forces that set off that motion, the phonons' mean energy is 47 meV, and so the Huang–Rhys factor is 23. That makes the band 0.53 eV wide at half its height in the cold, and 0.63 eV at 300 K. The two states' parabolas cross 0.44 eV up, which is the classical barrier to capture without light. Any error in HSE06's gap passes into these energies. This capture is at the level (0/−1), 2.48 eV above the valence-band top and 2.14 eV below the conduction-band bottom. That isn't among the levels above, since the state at a charge of 0 misses being stable by 0.07 eV where it comes nearest. In that state, with one unpaired electron and 81% of the atoms' spin on two O and one Sb, it has 4 O at 1.92 to 1.98 Å, where Ge had 4 O at 1.76 Å, and lies 0.3 Å off the site. Stiff modes rule the phonons' mean energy, so the Huang–Rhys factor is a lower bound. The hole is taken from its band's edge, though by this method it first traps itself in this crystal, by 0.84 eV, which would lower the zero-phonon line by as much. In our tests in GaN, this method's emission peaks were 0.15 to 0.9 eV too low.", "O₂ is taken as no richer than at 1000 K and 1 bar, and all else is at 0 K. With the Fermi level less than 0.66 eV above the valence-band top, or less than 0.16 eV below the conduction-band bottom, its energy is below zero, so it would form until it had pushed the Fermi level back.", "Only the nearest neighbours are listed, so longer bonds may be left out. HSE06 often makes so wide a gap too narrow, by a few tenths of an eV or, in the widest, by over 2 eV, so levels may lie further from one edge or both than is given, and one just inside the true gap may be missed. The edges' error also passes into the formation energies of charged states, and of those with a shallow or localised carrier."]}, "run_times": {"this_property": ["Our DFT code, r²SCAN single point (36 atoms, 16 k-points): 12 s on 4 vCPUs (Intel Xeon).", "Our DFT code, HSE06 single point with band energies (36 atoms, 18 k-points, bands at 1 k-point): 2.5 min on 16 vCPUs (Intel Xeon).", "Our DFT code, r²SCAN single point with band energies (36 atoms, 32 k-points, bands at 4 k-points): 21 s on 4 vCPUs (Intel Xeon).", "Our DFT code, r²SCAN DFPT Γ-point phonons, permittivity and Born charges with their ground state (36 atoms, 16 k-points, further k-points of its own for the field's response): 1.8 min on 16 vCPUs (AMD EPYC).", "pydefect, finite-size charge corrections, 8 runs: 2 to 3 s each on 4 vCPUs, summing to 17 s.", "Our DFT code, r²SCAN single point, 4 runs (72 atoms, 1 k-point): from 18 s to 4.0 min (spin-polarised) on 4 vCPUs (Intel Xeon), summing to 5.2 min.", "Its runs, timed or not, include those on the perfect crystal, and any on an element, but not those behind its hull of competing phases."]}}